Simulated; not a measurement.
{"formula": "SrCa4Sn15", "space_group": "P4/mmm", "property": "relaxed structure and formation energy", "method": {"name": "r²SCAN", "program": "dft", "known_error": "On alloys and other crystals with few anions or none in our tests, it missed measured formation enthalpies by 0.05 eV per atom and volumes by 1.5% on average. Its competing phases and elements may have used any of our builds. Put on one zero, their energies agreed within 0.13 meV per atom in nine of ten, but about one magnetic run in fifty ended in another state."}, "notes": ["A learned potential took the relaxation's first steps, and DFT finished it. No distortion of lower symmetry was looked for, except any that an order of spins or orbitals brings, so the crystal may be unstable against one.", "The values with spin–orbit coupling rest on a further run, with no atom moved. All the others leave it out.", "The hull is built from a list of measured and predicted phases of these elements, in the same method. Most of those were relaxed by a learned potential and then loosely by DFT, which in a few left the potential's cell as it was.", "The states at the Fermi level are averaged over about 0.1 eV.", "A label such as Ca1 counts that element's sites, in the structure's order.", "The formation energy is relative to fcc Sr (ferromagnetic in r²SCAN, unlike the real metal; the moments lower that metal by about 8 meV per Sr atom), fcc Ca and grey Sn.", "Our list of phases has no other structure of this formula, so none was compared.", "r²SCAN puts grey tin, the reference for Sn, about 0.1 eV per atom too far below white tin, the metal (against the real difference in Mehl et al., arXiv:2010.07168). So a metal's formation energy can be about 0.1 eV too high for each Sn atom, as our fit to measured intermetallics also finds, with a wide scatter. That changes its energy above the hull only where elemental Sn is a competing phase."], "values": {"formation_energy_eV_per_atom": -0.36, "energy_above_hull_meV_per_atom": 60, "cohesive_energy_eV_per_atom": 3.31, "band_gap_eV": 0.0, "states_at_fermi_level_per_eV_per_atom": 0.23, "unenhanced_sommerfeld_coefficient_mJ_per_K2_per_mol_of_atoms": 0.55, "density_g_per_cm3": 6.25, "volume_Å3_per_atom": 26.94, "magnetic_order": "none", "formation_energy_with_spin_orbit_eV_per_atom": -0.358, "band_gap_with_spin_orbit_eV": 0.0, "states_at_fermi_level_with_spin_orbit_per_eV_per_atom": 0.24, "dimensions_of_bonding": 3, "is_polar": false, "nearest_neighbours_Å": {"Ca–Sn": 3.34, "Sn–Sn": 3.35, "Sr–Sn": 3.37}, "neighbours": {"Sr": "12 Sn (4 at 3.37 and 8 at 3.43 Å) [cuboctahedron]", "Ca1 and Ca2": "12 Sn at 3.34 to 3.37 Å [cuboctahedron]", "Sn1": "4 Sr at 3.37 Å and 8 Sn at 3.43 Å [cuboctahedron]", "Sn2, Sn3, Sn4 and Sn6": "8 Sn at 3.35 to 3.37 Å and 4 Ca at 3.35 to 3.37 Å", "Sn5": "2 Ca at 3.34 Å, 8 Sn (2 at 3.35, 4 at 3.37 and 2 at 3.43 Å) and 2 Sr at 3.43 Å [cuboctahedron]"}, "lowest_mixture_of_other_formulas": [{"formula": "CaSn2", "space_group": "R-3m", "share_of_atoms": 0.6, "formation_energy_eV_per_atom": -0.548, "structure_is_by_analogy": true}, {"formula": "Sn", "share_of_atoms": 0.25}, {"formula": "SrSn2", "space_group": "P6_3mc", "share_of_atoms": 0.15, "formation_energy_eV_per_atom": -0.604, "structure_is_by_analogy": true}], "energy_above_that_mixture_meV_per_atom": 60}, "structure": {"cell": {"a": 4.76, "c": 23.787}, "sites": [["Sr", "1a", 0, 0, 0], ["Ca", "2g", 0, 0, 0.2025], ["Ca", "2g", 0, 0, 0.4008], ["Sn", "1c", 0.5, 0.5, 0], ["Sn", "2e", 0, 0.5, 0.5], ["Sn", "2h", 0.5, 0.5, 0.2026], ["Sn", "2h", 0.5, 0.5, 0.401], ["Sn", "4i", 0, 0.5, 0.1037], ["Sn", "4i", 0, 0.5, 0.3018]], "relaxed_in": "r²SCAN", "before_relaxation": {"source": "a calculated one from the Alexandria database", "space_group": "P4/mmm", "cell": {"a": 4.825, "c": 23.463}, "sites": [["Sr", "1a", 0, 0, 0], ["Ca", "2g", 0, 0, 0.2028], ["Ca", "2g", 0, 0, 0.401], ["Sn", "1c", 0.5, 0.5, 0], ["Sn", "2e", 0, 0.5, 0.5], ["Sn", "2h", 0.5, 0.5, 0.2031], ["Sn", "2h", 0.5, 0.5, 0.4013], ["Sn", "4i", 0, 0.5, 0.104], ["Sn", "4i", 0, 0.5, 0.3021]]}}, "notes_on_the_results": {"notes": ["The relaxed crystal is itself among the listed phases, one from Alexandria.", "No moments survive from a start with parallel spins."]}, "run_times": {"relaxation_and_ground_state": ["The learned potential PET-MAD, first guess at the structure, which DFT may not use (20 atoms): 13 s on 4 vCPUs (AMD EPYC).", "r²SCAN single point, 2 runs (20 atoms): 24 s (25 k-points, spin-polarised) and 25 s (64 k-points, light settings) on 4 vCPUs.", "r²SCAN single point, 2 runs (20 atoms): 10 s (64 k-points, spin-polarised, light settings) and 26 s (392 k-points) on 16 vCPUs (AMD EPYC).", "r²SCAN relaxation (20 atoms, 72 k-points, 4 steps): 17 s on 16 vCPUs (AMD EPYC).", "r²SCAN single point with band energies (20 atoms, 98 k-points, bands at 62 k-points): 31 s on 16 vCPUs (AMD EPYC).", "r²SCAN single point with density of states (20 atoms, 36 k-points, 288-point k-mesh for the density of states): 20 s on 16 vCPUs (AMD EPYC).", "r²SCAN+SOC single point with density of states (20 atoms, 36 k-points, 288-point k-mesh for the density of states): 46 s on 16 vCPUs (AMD EPYC).", "Together these used 44 vCPU-minutes."]}}